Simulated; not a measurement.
{"title": "The residual resistivity of Cu (fcc) with H between the sites, 5.8 for each 100 of all its sites", "composition, at.%": {"Cu": 94.5, "H": 5.5}, "the perfect crystal": "Cu (fcc), Fm-3m (225)", "series": ["The residual resistivity of Cu (fcc) with H between the sites", "The residual resistivity of Cu (fcc) with defects, about 6 for each 100 of all the crystal's sites", "The residual resistivity of conductors with H between the sites, about 6 for each 100 of all the crystal's sites"], "method": "The Kubo–Greenwood formula, summed by our own script on the levels and velocities of plane-wave PAW DFT in VASP 6.6.1, in r²SCAN, PBEsol and LDA, all on structures that PBEsol relaxed at 400 eV on 2×2×2 k-points. Each method has one self-consistent run on each cell, on 8 other inequivalent k-points, at 400 eV, with a Gaussian smearing of 0.1 eV and the PBE PAW datasets H and Cu. The runs have no spin, and no moments were tried. A periodic cell conducts perfectly by itself, so each one's conductivity, as a mean over directions, was summed with an added scattering rate η of 0.1 to 0.5 eV (a Lorentzian's half width), and fitted to 1/(ρ + aη) + cη. The result is the cells' mean ρ, and the extrapolation is our own. The atoms are at rest, so it leaves out phonons, as well as grain boundaries, surfaces, spin–orbit coupling and localisation beyond the cell.", "structures found by": "Three supercells of different shapes each had 208 Cu sites. In each, 12 H atoms were put at random, but at least 2.1 Å apart, on images of one place. That place is the lowest that the learned potential PET-MAD found for a lone one, by relaxing it from 3 holes and points between neighbours. Each cell was shaken and relaxed on PET-MAD, and PBEsol then relaxed its atoms and its cell. The disorder is frozen in, and wasn't annealed. We didn't calculate whether the crystal would hold so much, or would hold it in this form, so a real film may instead have other defects, clusters or a second phase.", "our tests": "We compared about 680 of our results with about 3 defects for each 100 sites, in PBEsol, with the dilute limit by another method and program, which they needn't match exactly. In hosts with ample carriers, about 530 defects with no spin gave a median of 0.99 times that limit, with four fifths between 0.78 and 1.22 times, and all between 0.3 and 2.5. Another 70 weak scatterers, whose limit is under 5 µΩ·cm, gave 0.8 to 2.3 times, and 34 that were run with spin 0.2 to 1.9. In semimetals and other hosts with few carriers, 46 gave 0.1 to 3.3 times. That leaves out the cases that we call unresolved and ten whose guests lay in another place, and no larger amount was compared. The functionals share these errors, so their spread is no bound on them.", "lab check": "This method narrowly passed its lab check on crystals. r²SCAN (or PBEsol, for three with moments) was off by a factor of 1.32 on average, where our limit for passing is 1.35, against the measured residual resistivities of 21 crystals with 2 to 26% of vacancies or solutes. It gave 0.6 to 1.3 times the measured value, but 3.5 times for one nitride whose perfect crystal is unstable. It put in the right order all ten pairs that differ only in amount, and whose measured values differ by over 20%. None had interstitials or exchanged atoms, and none was of NiAl, TiN, Ru, Mo, Rh or Ir.", "results": {"r²SCAN": {"the residual resistivity, in µΩ·cm": 7.1, "the same from each cell alone, µΩ·cm": [8.3, 6.7, 6.4], "the same from η of 0.2 to 0.6 eV, µΩ·cm": 7.6, "the same for the perfect crystal, which should give zero, µΩ·cm": 0.0, "states at the Fermi level, per eV and atom": 0.27, "the perfect crystal's states there": 0.29}, "PBEsol": {"the residual resistivity, in µΩ·cm": 6.6, "the same from each cell alone, µΩ·cm": [7.3, 6.5, 5.9], "the same from η of 0.2 to 0.6 eV, µΩ·cm": 7.1, "the same for the perfect crystal, which should give zero, µΩ·cm": 0.0, "states at the Fermi level, per eV and atom": 0.29, "the perfect crystal's states there": 0.31}, "LDA": {"the residual resistivity, in µΩ·cm": 6.6, "the same from each cell alone, µΩ·cm": [7.4, 6.5, 5.8], "the same from η of 0.2 to 0.6 eV, µΩ·cm": 7.1, "the same for the perfect crystal, which should give zero, µΩ·cm": 0.0, "states at the Fermi level, per eV and atom": 0.28, "the perfect crystal's states there": 0.31}}, "the methods' range, as % of their mean": 7, "the resistivity over the number of defects for each 100 of all the sites, µΩ·cm": {"r²SCAN": 1.2, "PBEsol": 1.1, "LDA": 1.1}, "each element's rough share of the states at the Fermi level within the atoms' spheres, in r²SCAN, %": {"Cu": 100, "H": 0}, "the relaxed cells, in PBEsol": {"density, g/cm³": 9.2, "the perfect crystal's density, g/cm³": 9.37, "swelling over the perfect crystal with as many sites, % by volume (unsure by 0.5 points or more)": 1.9, "a guest's mean number of host atoms within 1.25 times its distance from the second nearest": {"Cu": 6.0}, "the largest principal strain of any cell against the perfect crystal, at equal volumes, % (unsure by up to 2 points)": 0.6, "rms move of the atoms from their sites, Å": 0.03, "shortest and typical distance from an atom of the first element to the nearest of the second, Å": {"H–H": [2.57, 3.06], "H–Cu": [1.78, 1.81], "Cu–Cu": [2.47, 2.5]}}, "the first cell": {"vectors, Å": [[3.577, -8.943, 8.949], [3.578, -7.16, -10.744], [12.538, 5.375, 0.001]], "atoms, Å": [["H", 8.98, -3.59, 0.0], ["H", 10.75, 1.79, -0.01], ["H", 8.97, -8.95, -5.35], ["H", 17.88, -7.15, -5.36], ["H", 10.73, -12.53, 0.0], ["H", 8.96, -1.78, -1.83], ["H", 16.12, -3.58, 0.0], ["H", 10.74, -7.17, 1.8], ["H", 5.34, -3.59, -0.02], ["H", 16.11, -10.72, 0.01], ["H", 3.6, -7.17, 5.37], ["H", 7.14, -8.94, -7.17], ["Cu", 16.12, -3.56, -8.95], ["Cu", 16.11, -5.35, -7.17], ["Cu", 16.07, -7.16, -5.37], ["Cu", 14.31, -10.74, -3.58], ["Cu", 16.1, -8.95, -3.57], ["Cu", 17.89, -7.15, -3.54], ["Cu", 14.31, -12.53, -1.8], ["Cu", 16.1, -10.74, -1.82], ["Cu", 17.9, -8.94, -1.8], ["Cu", 10.74, -5.36, -8.95], ["Cu", 12.53, -3.6, -8.94], ["Cu", 14.36, -1.78, -8.95], ["Cu", 8.99, -8.93, -7.2], ["Cu", 10.76, -7.14, -7.16], ["Cu", 12.54, -5.36, -7.16], ["Cu", 14.33, -3.57, -7.16], ["Cu", 8.96, -10.77, -5.36], ["Cu", 10.78, -8.94, -5.37], ["Cu", 12.54, -7.15, -5.38], ["Cu", 14.33, -5.36, -5.37], ["Cu", 16.11, -3.57, -5.36], ["Cu", 8.96, -12.51, -3.57], ["Cu", 10.76, -10.74, -3.57], ["Cu", 12.53, -8.94, -3.59], ["Cu", 14.32, -7.15, -3.58], ["Cu", 16.1, -5.36, -3.57], ["Cu", 8.94, -14.32, -1.8], ["Cu", 10.74, -12.52, -1.82], ["Cu", 12.54, -10.73, -1.8], ["Cu", 14.32, -8.94, -1.8], ["Cu", 16.1, -7.15, -1.79], ["Cu", 14.29, -10.73, 0.01], ["Cu", 16.11, -8.91, 0.0], ["Cu", 17.9, -7.15, 0.0], ["Cu", 5.35, -7.14, -8.96], ["Cu", 7.16, -5.4, -8.95], ["Cu", 8.99, -3.58, -8.94], ["Cu", 5.33, -8.94, -7.16], ["Cu", 7.15, -7.11, -7.16], ["Cu", 8.96, -5.37, -7.15], ["Cu", 10.73, -3.58, -7.14], ["Cu", 12.53, -1.78, -7.12], ["Cu", 14.34, 0.02, -7.16], ["Cu", 5.35, -10.71, -5.36], ["Cu", 7.12, -8.94, -5.33], ["Cu", 8.96, -7.12, -5.36], ["Cu", 10.76, -5.37, -5.37], ["Cu", 12.54, -3.58, -5.38], ["Cu", 14.33, -1.78, -5.38], ["Cu", 7.16, -10.73, -3.56], ["Cu", 8.96, -8.94, -3.54], ["Cu", 10.76, -7.15, -3.57], ["Cu", 12.55, -5.36, -3.59], ["Cu", 14.32, -3.57, -3.58], ["Cu", 7.16, -12.52, -1.8], ["Cu", 8.95, -10.72, -1.8], ["Cu", 10.75, -8.94, -1.79], ["Cu", 12.54, -7.16, -1.79], ["Cu", 14.31, -5.37, -1.8], ["Cu", 16.11, -3.57, -1.82], ["Cu", 7.15, -14.31, -0.01], ["Cu", 8.91, -12.52, -0.01], ["Cu", 10.74, -10.7, 0.0], ["Cu", 12.54, -8.95, -0.01], ["Cu", 14.32, -7.15, 0.0], ["Cu", 16.11, -5.39, 0.0], ["Cu", 12.54, -10.72, 1.81], ["Cu", 14.32, -8.93, 1.8], ["Cu", 16.12, -7.15, 1.79], ["Cu", 3.57, -7.15, -7.16], ["Cu", 5.35, -5.37, -7.16], ["Cu", 7.16, -3.58, -7.13], ["Cu", 5.35, -7.14, -5.36], ["Cu", 7.15, -5.37, -5.37], ["Cu", 8.95, -3.58, -5.37], ["Cu", 10.75, -1.79, -5.37], ["Cu", 12.54, 0.02, -5.38], ["Cu", 5.36, -8.94, -3.57], ["Cu", 7.15, -7.15, -3.58], ["Cu", 8.96, -5.37, -3.59], ["Cu", 10.76, -3.59, -3.6], ["Cu", 12.54, -1.78, -3.6], ["Cu", 14.32, 0.01, -3.59], ["Cu", 5.37, -10.74, -1.8], ["Cu", 7.15, -8.94, -1.8], ["Cu", 8.95, -7.15, -1.8], ["Cu", 10.76, -5.37, -1.8], ["Cu", 12.54, -3.57, -1.8], ["Cu", 14.31, -1.78, -1.8], ["Cu", 7.15, -10.74, -0.01], ["Cu", 8.94, -8.95, -0.01], ["Cu", 10.75, -7.15, -0.04], ["Cu", 12.55, -5.37, -0.01], ["Cu", 14.29, -3.57, 0.0], ["Cu", 7.16, -12.52, 1.79], ["Cu", 8.94, -10.72, 1.79], ["Cu", 10.74, -8.98, 1.79], ["Cu", 12.56, -7.16, 1.8], ["Cu", 14.31, -5.37, 1.8], ["Cu", 16.11, -3.58, 1.82], ["Cu", 12.54, -8.94, 3.59], ["Cu", 14.32, -7.14, 3.58], ["Cu", 16.12, -5.36, 3.57], ["Cu", 3.57, -5.36, -5.37], ["Cu", 5.36, -3.58, -5.38], ["Cu", 7.16, -1.79, -5.37], ["Cu", 3.56, -7.15, -3.58], ["Cu", 5.35, -5.36, -3.59], ["Cu", 7.15, -3.59, -3.6], ["Cu", 8.96, -1.79, -3.63], ["Cu", 10.76, 0.02, -3.59], ["Cu", 12.54, 1.8, -3.59], ["Cu", 5.36, -7.15, -1.8], ["Cu", 7.15, -5.38, -1.82], ["Cu", 8.96, -3.62, -1.85], ["Cu", 10.79, -1.78, -1.81], ["Cu", 12.55, 0.0, -1.81], ["Cu", 5.4, -8.94, -0.01], ["Cu", 7.16, -7.16, -0.01], ["Cu", 8.95, -5.4, -0.02], ["Cu", 10.79, -3.58, 0.0], ["Cu", 12.54, -1.78, 0.0], ["Cu", 14.32, 0.0, 0.0], ["Cu", 5.38, -10.74, 1.79], ["Cu", 7.16, -8.95, 1.78], ["Cu", 8.92, -7.16, 1.79], ["Cu", 10.75, -5.34, 1.8], ["Cu", 12.53, -3.58, 1.79], ["Cu", 14.31, -1.78, 1.8], ["Cu", 7.16, -10.74, 3.58], ["Cu", 8.93, -8.95, 3.58], ["Cu", 10.74, -7.15, 3.62], ["Cu", 12.53, -5.36, 3.6], ["Cu", 14.31, -3.58, 3.57], ["Cu", 12.53, -7.15, 5.37], ["Cu", 14.32, -5.36, 5.37], ["Cu", 16.12, -3.6, 5.37], ["Cu", 5.37, -12.52, 3.58], ["Cu", 3.57, -3.58, -3.58], ["Cu", 5.36, -1.79, -3.59], ["Cu", 7.15, 0.01, -3.6], ["Cu", 3.56, -5.37, -1.8], ["Cu", 5.36, -3.58, -1.83], ["Cu", 7.13, -1.77, -1.81], ["Cu", 8.95, 0.04, -1.81], ["Cu", 10.75, 1.8, -1.83], ["Cu", 12.55, 3.59, -1.8], ["Cu", 3.57, -7.12, 0.0], ["Cu", 5.37, -5.41, 0.0], ["Cu", 7.16, -3.58, 0.0], ["Cu", 8.95, -1.74, 0.03], ["Cu", 10.76, -0.02, 0.0], ["Cu", 12.57, 1.8, -0.01], ["Cu", 5.38, -7.15, 1.8], ["Cu", 7.17, -5.38, 1.8], ["Cu", 8.96, -3.57, 1.82], ["Cu", 10.75, -1.78, 1.8], ["Cu", 12.54, 0.0, 1.8], ["Cu", 5.38, -8.95, 3.56], ["Cu", 7.16, -7.16, 3.59], ["Cu", 8.95, -5.36, 3.59], ["Cu", 10.74, -3.58, 3.58], ["Cu", 12.52, -1.79, 3.58], ["Cu", 14.31, 0.01, 3.55], ["Cu", 5.37, -10.73, 5.36], ["Cu", 7.15, -8.94, 5.37], ["Cu", 8.94, -7.15, 5.37], ["Cu", 10.73, -5.36, 5.37], ["Cu", 12.52, -3.58, 5.37], ["Cu", 14.28, -1.83, 5.37], ["Cu", 10.74, -7.16, 7.15], ["Cu", 12.52, -5.36, 7.15], ["Cu", 14.31, -3.58, 7.17], ["Cu", 1.79, -3.58, -1.8], ["Cu", 3.57, -1.78, -1.8], ["Cu", 5.37, 0.0, -1.8], ["Cu", 3.54, -3.58, 0.0], ["Cu", 5.37, -1.75, 0.0], ["Cu", 7.16, 0.01, 0.0], ["Cu", 8.92, 1.79, 0.0], ["Cu", 10.76, 3.61, 0.0], ["Cu", 3.57, -5.38, 1.79], ["Cu", 5.38, -3.58, 1.81], ["Cu", 7.17, -1.77, 1.8], ["Cu", 8.96, 0.01, 1.8], ["Cu", 10.75, 1.8, 1.82], ["Cu", 3.59, -7.16, 3.54], ["Cu", 5.38, -5.36, 3.57], ["Cu", 7.18, -3.58, 3.57], ["Cu", 8.96, -1.78, 3.58], ["Cu", 10.75, 0.01, 3.58], ["Cu", 5.41, -7.15, 5.37], ["Cu", 7.17, -5.36, 5.38], ["Cu", 8.95, -3.57, 5.37], ["Cu", 10.74, -1.79, 5.37], ["Cu", 5.38, -8.95, 7.17], ["Cu", 7.16, -7.16, 7.16], ["Cu", 8.95, -5.37, 7.16], ["Cu", 1.79, -1.79, 0.0], ["Cu", 3.58, 0.01, 0.0], ["Cu", 5.38, 1.79, -0.01], ["Cu", 1.77, -3.58, 1.78], ["Cu", 3.57, -1.77, 1.76], ["Cu", 5.38, 0.03, 1.79], ["Cu", 3.58, -3.61, 3.56], ["Cu", 3.61, -5.33, 5.38], ["Cu", 3.58, -7.16, 7.19], ["Cu", 16.11, -3.57, 8.94]]}, "run_times": ["relaxations with the learned potential PET-MAD, and not DFT, 5 runs (59 to 220 atoms): 22 to 42 s each on 4 vCPUs (AMD EPYC).", "PBEsol relaxation, in VASP, 4 runs (208 to 220 atoms): 903 to 1,973 s each on 32 vCPUs (AMD EPYC, Intel Xeon).", "r²SCAN single point with optical matrix elements, in VASP, 6 runs (208 to 220 atoms): 2,275 to 6,180 s each on 32 vCPUs (AMD EPYC, Intel Xeon).", "PBEsol single point with optical matrix elements, in VASP, 6 runs (208 to 220 atoms): 2,152 to 4,212 s each on 32 vCPUs (AMD EPYC, Intel Xeon).", "LDA single point with optical matrix elements, in VASP, 6 runs (208 to 220 atoms): 2,272 to 6,164 s each on 32 vCPUs (AMD EPYC, Intel Xeon)."]}